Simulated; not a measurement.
{"formula": "TiNiSb", "space_group": "F-43m", "property": "Bader charges", "method": {"name": "r²SCAN, with Bader's analysis of the density", "program": "our DFT code", "known_error": "In our tests on over 100 crystals, our DFT code's and VASP's mean charges of an element differed by 0.01 e in the median, and by about 0.3 e at most, in perchlorates, where our DFT code's match a calculation with all the electrons."}, "notes": ["A Bader charge is not an oxidation state: in a salt it's usually smaller, and in an alloy it also counts how the atoms share the space.", "Our own script averages the atoms' charges, and gives any maximum of the density on a bond between two like atoms of a non-metal or metalloid to those atoms.", "Electrons between the atoms, as in an electride, count as an atom's unless the density has a maximum there.", "The values leave out spin–orbit coupling."], "caution": "The crystal's structure or ground state is in some doubt; see the notes after the results.", "structure": {"cell": {"a": 5.917}, "sites": [["Ti", "4a", 0, 0, 0], ["Ni", "4c", 0.25, 0.25, 0.25], ["Sb", "4b", 0.5, 0.5, 0.5]], "relaxed_in": "r²SCAN", "starting_structure": "a measured one from the Crystallography Open Database"}, "values": {"mean_charges_e": {"Ti": 1.35, "Ni": -0.83, "Sb": -0.53}, "mean_basin_volumes_Å3": {"Ti": 11.3, "Ni": 15.2, "Sb": 25.3}}, "ground_state": {"method": "r²SCAN", "program": "our DFT code", "energy_above_hull_meV_per_atom": 52, "magnetic_order": "antiferromagnetic"}, "notes_on_the_results": {"notes": ["The remaining notes are on the crystal's structure and ground state.", "Learned potentials relaxed some other structures of this formula and put them higher, and DFT didn't calculate them, so one may still be lower.", "DFT often gives a metal weak moments that the real one lacks, so this one's may not be real."]}, "run_times": {"this_property": ["Our DFT code, r²SCAN single point with Bader charges (6 atoms, 2,048 k-points, spin-polarised): 29 s on 16 vCPUs (AMD EPYC)."]}}